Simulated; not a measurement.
{"formula": "TiPd12Sb3", "space_group": "P4/mmm", "property": "relaxed structure and formation energy", "method": {"name": "r²SCAN", "program": "dft", "known_error": "On alloys and other crystals with few anions or none in our tests, it missed measured formation enthalpies by 0.05 eV per atom and volumes by 1.5% on average. Its competing phases and elements may have used any of our builds. Put on one zero, their energies agreed within 0.13 meV per atom in nine of ten, but about one magnetic run in fifty ended in another state."}, "notes": ["A learned potential took the relaxation's first steps, and DFT finished it. No distortion of lower symmetry was looked for, except any that an order of spins or orbitals brings, so the crystal may be unstable against one.", "The values with spin–orbit coupling rest on a further run, with no atom moved. All the others leave it out.", "The hull is built from a list of measured and predicted phases of these elements, in the same method. Most of those were relaxed by a learned potential and then loosely by DFT, which in a few left the potential's cell as it was.", "In our tests the cohesive energies of 22 transition metals missed by 0.4 eV per atom on average, and a compound carries its elements' errors in proportion.", "The states at the Fermi level are averaged over about 0.1 eV.", "A label such as Pd1 counts that element's sites, in the structure's order.", "The formation energy is relative to ω-Ti (lower in r²SCAN than its usual form), fcc Pd (ferromagnetic in r²SCAN, unlike the real metal; the moments lower that metal by about 10 meV per Pd atom) and rhombohedral Sb.", "Our list of phases has no other structure of this formula, so none was compared."], "structure": {"cell": {"a": 3.988, "c": 15.978}, "sites": [["Ti", "1a", 0, 0, 0], ["Pd", "1c", 0.5, 0.5, 0], ["Pd", "1d", 0.5, 0.5, 0.5], ["Pd", "2h", 0.5, 0.5, 0.2455], ["Pd", "4i", 0, 0.5, 0.1169], ["Pd", "4i", 0, 0.5, 0.3726], ["Sb", "1b", 0, 0, 0.5], ["Sb", "2g", 0, 0, 0.2464]], "relaxed_in": "r²SCAN", "before_relaxation": {"source": "a calculated one from the Alexandria database", "space_group": "P4/mmm", "cell": {"a": 4.025, "c": 16.101}, "sites": [["Ti", "1a", 0, 0, 0], ["Pd", "1c", 0.5, 0.5, 0], ["Pd", "1d", 0.5, 0.5, 0.5], ["Pd", "2h", 0.5, 0.5, 0.2458], ["Pd", "4i", 0, 0.5, 0.117], ["Pd", "4i", 0, 0.5, 0.3727], ["Sb", "1b", 0, 0, 0.5], ["Sb", "2g", 0, 0, 0.2464]]}}, "values": {"formation_energy_eV_per_atom": -0.428, "energy_above_hull_meV_per_atom": 58, "cohesive_energy_eV_per_atom": 4.27, "band_gap_eV": 0.0, "states_at_fermi_level_per_eV_per_atom": 0.65, "unenhanced_sommerfeld_coefficient_mJ_per_K2_per_mol_of_atoms": 1.54, "density_g_per_cm3": 11.04, "volume_Å3_per_atom": 15.88, "magnetic_order": "none", "formation_energy_with_spin_orbit_eV_per_atom": -0.423, "band_gap_with_spin_orbit_eV": 0.0, "states_at_fermi_level_with_spin_orbit_per_eV_per_atom": 0.64, "dimensions_of_bonding": 3, "is_polar": false, "nearest_neighbours_Å": {"Pd–Pd": 2.73, "Ti–Pd": 2.73, "Pd–Sb": 2.82}, "neighbours": {"Ti": "12 Pd (8 at 2.73 and 4 at 2.82 Å) [cuboctahedron]", "Pd1": "8 Pd at 2.73 Å and 4 Ti at 2.82 Å [cuboctahedron]", "Pd2, Pd3 and Pd5": "4 Sb at 2.82 to 2.85 Å and 8 Pd at 2.82 to 2.86 Å [cuboctahedron]", "Pd4": "2 Ti at 2.73 Å, 8 Pd (2 at 2.73, 4 at 2.82 and 2 at 2.86 Å) and 2 Sb at 2.87 Å [cuboctahedron]", "Sb1 and Sb2": "12 Pd at 2.82 to 2.87 Å [cuboctahedron]"}, "shortest_distances_of_other_pairs_Å": {"Ti–Sb": 3.94, "Ti–Ti": 3.99, "Sb–Sb": 3.99}, "lowest_mixture_of_other_formulas": [{"formula": "Pd20Sb7", "space_group": "R-3", "share_of_atoms": 0.723, "formation_energy_eV_per_atom": -0.439, "structure_is_from": "the Materials Project"}, {"formula": "TiPd3", "space_group": "P6_3/mmc", "share_of_atoms": 0.196, "formation_energy_eV_per_atom": -0.658, "structure_is_from": "the Materials Project"}, {"formula": "TiPd5", "space_group": "Cmmm", "share_of_atoms": 0.08, "formation_energy_eV_per_atom": -0.491, "structure_is_by_analogy": true}], "energy_above_that_mixture_meV_per_atom": 58}, "notes_on_the_results": {"notes": ["No lower state came from starting with parallel spins."]}, "run_times": {"relaxation_and_ground_state": ["The learned potential PET-MAD, first guess at the structure, which DFT may not use (16 atoms): 12 s on 4 vCPUs (AMD EPYC).", "r²SCAN single point, 2 runs (16 atoms): 10 s (32 k-points, spin-polarised) and 23 s (243 k-points, light settings) on 4 vCPUs.", "r²SCAN single point, 3 runs (16 atoms): from 7 s to 27 s (both of those: 243 k-points, spin-polarised, light settings) on 16 vCPUs, summing to 59 s.", "r²SCAN relaxation (16 atoms, 196 k-points, 5 steps): 7 s on 16 vCPUs (AMD EPYC).", "r²SCAN single point with band energies (16 atoms, 196 k-points, bands at 111 k-points): 22 s on 16 vCPUs (AMD EPYC).", "r²SCAN single point with density of states (16 atoms, 98 k-points, 784-point k-mesh for the density of states): 16 s on 16 vCPUs (Intel Xeon).", "r²SCAN+SOC single point with density of states (16 atoms, 98 k-points, 784-point k-mesh for the density of states): 74 s on 16 vCPUs (Intel Xeon).", "Together these used 50 vCPU-minutes."]}}